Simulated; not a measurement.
{"material": "amorphous SiO₂/largely crystalline HfO₂ with an oxide layer of 75% Te and 25% Dy", "family": "dipole layers between amorphous silica and largely crystalline hafnia", "design": {"dopant": "Te", "codopant": "Dy", "share": 25}, "added_cations_1e14_per_cm2": {"Dy": 1.81, "Te": 5.44}, "method": "Learned potentials made this structure. NEP89 quenched the two films, and PET-MAD relaxed them, and then, with every mass set to 25 u, melted the middle of the stack at 5000 K, held it at 3200 K for 4.5 ps, cooled it to 1400 K in 9 ps and then to 100 K, and relaxed it. r²SCAN in our DFT code at 500 eV (PAW, Γ point, dipole correction) then relaxed it for up to 12 steps, towards 0.12 eV/Å. Atoms tagged 0 stayed where the potentials put them, and those tagged 2 moved as one body. The undoped stacks' and crystalline oxides' values were calculated beforehand in our DFT code, with the same PAW files. A threshold shift is the vacuum step of a blank, which is the same stack with a layer of HfO₂, less this stack's. The learned potential is poor for open 4f shells, so it melted Y in place of Dy, and only the DFT relaxation tells the two apart. There Dy is trivalent, with its 4f electrons held in the core, so their levels are left out of the gap.", "check_against_measurements": "This method missed its check: for six elements, differences between mean shifts were 0.32 V off, where 0.25 was allowed and predicting no change gives 0.44. That supports a large change's direction, and not its size. The other quantities are unchecked. Measured with Dy alone, in other stacks: about −0.25 V from a 1 nm cap, of which an unknown share reached the interface (Van Elshocht et al., Journal of Vacuum Science and Technology B 27, 209, 2009). No measured shift was compared for Te.", "limits": "There is no silicon channel, gate metal or fixed charge, and the layer was put at the interface by hand. The potentials have no explicit long-range electrostatics. PET-MAD's energies favour large dipoles more than r²SCAN's do, so it probably exaggerates differences between layers. The slab's free faces can set its gap. The melt's height is fixed by an assumed volume for each oxide, which the added thickness mostly repeats.", "note": "This is one small glass. Its step scatters from glass to glass by 0.6 to 1.2 V, depending on the layer, so only the mean of many is a prediction. A state's shares are as our DFT code divides it among the atoms, and another division would give other shares.", "caution": "Some of these results are doubtful; see the notes after them.", "zero_of_the_shifts": "The blank only adds HfO₂ to HfO₂, which should shift nothing, yet its vacuum step lies 0.26 ± 0.05 V from that of the stack with no layer, for an unknown cause. So the zero of these shifts is unsure by about that much, and those from the blank were mostly more negative than the measured ones.", "threshold_shift_of_all_cells_V": {"mean": -0.775, "standard_error": 0.076, "cells": 127, "mean_from_the_stack_with_no_layer": -0.503}, "r2SCAN": {"vacuum_step_hafnia_less_silica_eV": -2.002, "slab_gap_eV": 3.743, "highest_filled_state_shares": {"O": 0.91, "Si": 0.03, "Hf": 0.01, "Te": 0.05, "Dy": 0.01}, "lowest_empty_state_shares": {"O": 0.44, "Si": 0.0, "Hf": 0.07, "Te": 0.48, "Dy": 0.0}, "threshold_shift_V": 1.254, "largest_force_left_eV_per_angstrom": 0.111, "dopants": {"Dy": {"effective_coordination_number": 5.33, "oxygen_bond_angstrom": 2.239, "share_of_its_oxygens_on_Si": 0.25, "share_of_its_oxygens_on_Hf": 0.67}, "Te": {"effective_coordination_number": 3.42, "oxygen_bond_angstrom": 1.936, "share_of_its_oxygens_on_Si": 0.1, "share_of_its_oxygens_on_Hf": 0.7}}, "Si_O_Si_bridges": 45, "oxygens_on_one_Si": 6, "O_O_bonds": 0}, "structure_from_the_learned_potentials": {"cell_angstrom": [10.5, 10.5, 30.0], "elements": "O Si Si O Si Si O O O O O O O O Si Si O Si O O Si O Si O O O O O O O O O Si Si Si Si O Si O O O O O O O O O Si Si Si O O Si O Si Si Si O O Si O Si O O O O O O O O Si O O O O Hf O Hf Hf O O Hf O O Hf O O O O O O O O O Hf O O O O Hf Hf O Hf Hf Hf O O Hf O Hf O O Hf Hf Hf O Hf O Hf Hf O Hf O O O O O O O O O O O O Hf O O Hf O O Hf Hf O O O O O O Te Te O O O O O Dy O O O Te O Dy Te Te Te O O", "tags": "00111101010010011110101010000111100000111001111110000100010111100000100121211221211121122222111212121221122221222221121211111112212111122221121211111111111111111111111", "positions_angstrom": [[3.792, 8.636, 7.766], [7.759, 6.128, 6.033], [9.581, 1.159, 9.54], [6.776, 8.912, 15.795], [10.443, 8.795, 9.043], [2.396, 8.957, 10.918], [2.529, 9.743, 5.837], [4.235, 5.367, 9.983], [0.84, 8.974, 7.64], [9.668, 7.356, 9.117], [9.82, 1.981, 8.169], [0.315, 0.647, 6.149], [0.881, 8.913, 10.367], [5.934, 2.507, 5.743], [5.158, 8.145, 8.507], [5.571, 0.916, 12.099], [7.575, 3.883, 11.852], [3.183, 1.03, 9.22], [4.309, 1.906, 12.294], [5.305, 6.587, 8.125], [0.128, 1.463, 12.399], [7.894, 6.068, 7.644], [4.408, 6.782, 10.813], [7.062, 10.428, 5.697], [6.327, 3.194, 9.645], [6.581, 5.103, 5.585], [7.075, 1.338, 7.895], [5.059, 8.904, 5.46], [7.426, 7.683, 5.624], [5.216, 8.055, 10.113], [2.616, 9.205, 12.527], [5.988, 0.725, 10.525], [7.767, 3.554, 10.299], [0.003, 4.905, 6.172], [1.467, 10.311, 6.922], [2.9, 5.617, 5.966], [6.392, 8.9, 7.765], [5.436, 4.038, 6.05], [2.93, 4.156, 12.266], [2.876, 7.404, 10.779], [8.406, 2.05, 10.207], [0.161, 3.307, 6.019], [8.515, 2.015, 5.846], [4.901, 6.471, 12.261], [10.428, 0.038, 13.207], [0.122, 1.178, 10.792], [2.809, 2.262, 10.22], [7.822, 2.822, 13.051], [6.063, 1.649, 9.156], [7.073, 1.446, 6.276], [10.377, 5.223, 7.771], [4.625, 1.343, 8.474], [3.629, 8.592, 6.13], [8.651, 4.788, 9.721], [6.535, 8.962, 6.126], [9.963, 1.967, 6.549], [4.356, 5.309, 8.39], [1.631, 1.98, 12.64], [9.2, 5.596, 5.451], [2.913, 2.632, 11.834], [3.176, 10.146, 10.115], [3.835, 9.379, 13.61], [9.414, 10.078, 9.142], [1.372, 5.433, 5.498], [4.016, 4.548, 5.379], [2.956, 5.472, 7.592], [5.168, 4.098, 7.666], [2.117, 0.875, 7.995], [9.424, 2.428, 12.953], [3.246, 7.139, 5.558], [9.157, 5.873, 8.624], [7.298, 3.623, 14.34], [4.289, 7.494, 24.621], [4.244, 3.926, 20.966], [0.792, 10.308, 24.576], [5.979, 0.044, 20.426], [4.166, 9.202, 20.936], [0.791, 3.689, 23.086], [4.292, 8.94, 23.099], [1.507, 8.799, 16.669], [6.043, 5.104, 22.604], [2.716, 5.376, 20.541], [9.835, 7.045, 19.73], [2.23, 6.973, 19.471], [4.29, 3.688, 23.088], [7.778, 3.986, 21.052], [2.931, 4.311, 18.826], [6.043, 10.353, 22.614], [0.79, 5.054, 24.561], [7.788, 10.308, 24.575], [7.793, 5.055, 24.561], [2.541, 5.102, 22.605], [7.513, 6.442, 20.212], [7.722, 1.106, 20.546], [2.453, 0.246, 20.538], [7.788, 2.25, 24.617], [7.785, 0.197, 17.731], [7.788, 7.495, 24.62], [4.311, 1.243, 20.804], [6.04, 6.35, 24.191], [9.345, 5.191, 20.436], [4.289, 2.248, 24.619], [0.791, 8.942, 23.101], [4.354, 2.62, 19.254], [6.367, 4.221, 15.952], [2.541, 2.574, 22.804], [9.541, 7.827, 22.809], [7.791, 8.941, 23.1], [9.539, 10.354, 22.619], [6.056, 5.115, 20.537], [6.04, 7.827, 22.808], [2.54, 10.355, 22.617], [9.54, 6.349, 24.191], [9.539, 1.107, 24.2], [2.54, 6.35, 24.191], [0.832, 9.306, 20.919], [9.685, 0.215, 20.451], [0.791, 2.25, 24.616], [7.769, 2.346, 18.781], [6.04, 1.103, 24.198], [4.255, 8.886, 17.083], [0.818, 8.145, 18.606], [7.345, 2.793, 16.885], [9.75, 9.397, 18.826], [0.814, 4.43, 20.711], [5.78, 1.299, 18.789], [0.812, 1.41, 20.782], [9.54, 2.575, 22.806], [4.295, 10.306, 24.573], [6.881, 1.495, 12.864], [4.292, 5.054, 24.561], [4.513, 6.461, 20.435], [1.443, 5.812, 14.805], [9.189, 4.056, 18.866], [4.119, 8.086, 19.183], [9.541, 5.102, 22.604], [6.039, 2.575, 22.805], [7.789, 3.689, 23.087], [2.541, 7.828, 22.809], [2.521, 9.466, 18.897], [5.396, 7.45, 15.97], [2.54, 1.105, 24.199], [8.018, 9.083, 20.836], [0.791, 7.494, 24.62], [6.099, 3.852, 19.056], [0.94, 3.929, 16.854], [3.274, 10.334, 14.804], [5.131, 10.026, 12.852], [3.335, 5.025, 16.951], [8.112, 8.057, 19.203], [6.876, 6.07, 16.284], [4.492, 6.46, 17.679], [4.2, 7.97, 14.361], [6.012, 8.841, 19.215], [0.248, 6.66, 17.278], [0.746, 2.895, 18.881], [4.567, 5.432, 15.253], [9.623, 1.531, 18.875], [4.515, 3.513, 16.958], [2.777, 10.2, 16.696], [0.754, 0.787, 15.886], [3.269, 5.839, 13.471], [10.131, 10.099, 15.053], [6.876, 0.307, 16.153], [0.049, 5.328, 15.964], [8.47, 0.616, 15.074], [2.621, 1.651, 18.895]]}, "structure_after_r2SCAN": {"cell_angstrom": [10.5, 10.5, 30.0], "elements": "O Si Si O Si Si O O O O O O O O Si Si O Si O O Si O Si O O O O O O O O O Si Si Si Si O Si O O O O O O O O O Si Si Si O O Si O Si Si Si O O Si O Si O O O O O O O O Si O O O O Hf O Hf Hf O O Hf O O Hf O O O O O O O O O Hf O O O O Hf Hf O Hf Hf Hf O O Hf O Hf O O Hf Hf Hf O Hf O Hf Hf O Hf O O O O O O O O O O O O Hf O O Hf O O Hf Hf O O O O O O Te Te O O O O O Dy O O O Te O Dy Te Te Te O O", "tags": "00111101010010011110101010000111100000111001111110000100010111100000100121211221211121122222111212121221122221222221121211111112212111122221121211111111111111111111111", "positions_angstrom": [[3.792, 8.636, 7.766], [7.759, 6.128, 6.033], [9.61, 1.158, 9.538], [6.958, 8.971, 15.807], [10.465, 8.788, 9.054], [2.43, 8.962, 10.934], [2.529, 9.743, 5.837], [4.24, 5.371, 9.984], [0.84, 8.974, 7.64], [9.678, 7.355, 9.124], [9.82, 1.981, 8.169], [0.315, 0.647, 6.149], [0.912, 8.898, 10.379], [5.934, 2.507, 5.743], [5.158, 8.145, 8.507], [5.657, 0.901, 12.072], [7.617, 3.877, 11.841], [3.187, 1.034, 9.218], [4.387, 1.877, 12.283], [5.305, 6.587, 8.125], [0.212, 1.465, 12.352], [7.894, 6.068, 7.644], [4.44, 6.783, 10.808], [7.062, 10.428, 5.697], [6.347, 3.184, 9.645], [6.581, 5.103, 5.585], [7.075, 1.338, 7.895], [5.059, 8.904, 5.46], [7.426, 7.683, 5.624], [5.232, 8.062, 10.108], [2.699, 9.222, 12.543], [6.045, 0.709, 10.498], [7.792, 3.541, 10.287], [0.003, 4.905, 6.172], [1.467, 10.311, 6.922], [2.9, 5.617, 5.966], [6.392, 8.9, 7.765], [5.436, 4.038, 6.05], [3.039, 4.139, 12.295], [2.912, 7.41, 10.81], [8.441, 2.04, 10.221], [0.161, 3.307, 6.019], [8.515, 2.015, 5.846], [4.974, 6.477, 12.244], [10.501, 0.023, 13.128], [0.199, 1.202, 10.744], [2.86, 2.275, 10.222], [7.912, 2.804, 13.013], [6.067, 1.647, 9.145], [7.073, 1.446, 6.276], [10.377, 5.223, 7.771], [4.625, 1.343, 8.474], [3.629, 8.592, 6.13], [8.659, 4.783, 9.713], [6.535, 8.962, 6.126], [9.963, 1.967, 6.549], [4.356, 5.309, 8.39], [1.711, 1.97, 12.626], [9.2, 5.596, 5.451], [2.999, 2.623, 11.835], [3.19, 10.154, 10.12], [3.958, 9.379, 13.582], [9.44, 10.073, 9.166], [1.372, 5.433, 5.498], [4.016, 4.548, 5.379], [2.956, 5.472, 7.592], [5.168, 4.098, 7.666], [2.117, 0.875, 7.995], [9.515, 2.43, 12.911], [3.246, 7.139, 5.558], [9.157, 5.873, 8.624], [7.426, 3.594, 14.32], [4.54, 7.608, 24.642], [4.495, 4.02, 20.99], [1.042, 10.423, 24.598], [6.224, 0.12, 20.426], [4.408, 9.289, 20.942], [1.042, 3.803, 23.108], [4.542, 9.054, 23.12], [1.722, 8.843, 16.669], [6.294, 5.218, 22.626], [2.967, 5.459, 20.557], [10.075, 7.134, 19.766], [2.468, 7.035, 19.464], [4.541, 3.802, 23.11], [8.028, 4.093, 21.085], [3.172, 4.375, 18.858], [6.294, 10.468, 22.636], [1.041, 5.168, 24.583], [8.039, 10.422, 24.597], [8.044, 5.169, 24.583], [2.792, 5.216, 22.627], [7.755, 6.509, 20.187], [7.963, 1.185, 20.53], [2.701, 0.324, 20.548], [8.039, 2.364, 24.638], [8.037, 0.303, 17.681], [8.039, 7.609, 24.641], [4.571, 1.331, 20.834], [6.29, 6.464, 24.213], [9.596, 5.267, 20.454], [4.539, 2.362, 24.641], [1.042, 9.056, 23.123], [4.603, 2.679, 19.278], [6.541, 4.266, 15.917], [2.792, 2.688, 22.825], [9.792, 7.942, 22.831], [8.041, 9.055, 23.122], [9.79, 10.468, 22.641], [6.306, 5.182, 20.56], [6.29, 7.941, 22.83], [2.791, 10.469, 22.638], [9.79, 6.463, 24.213], [9.79, 1.221, 24.222], [2.791, 6.464, 24.213], [1.077, 9.398, 20.95], [9.931, 0.302, 20.459], [1.041, 2.364, 24.637], [8.024, 2.409, 18.755], [6.291, 1.217, 24.22], [4.457, 8.962, 17.058], [1.06, 8.203, 18.605], [7.582, 2.924, 16.895], [9.99, 9.462, 18.846], [1.062, 4.503, 20.744], [6.005, 1.339, 18.778], [1.059, 1.492, 20.797], [9.79, 2.689, 22.827], [4.545, 10.42, 24.594], [6.968, 1.478, 12.841], [4.542, 5.168, 24.583], [4.763, 6.537, 20.408], [1.581, 5.822, 14.853], [9.438, 4.12, 18.901], [4.357, 8.169, 19.19], [9.792, 5.216, 22.625], [6.289, 2.689, 22.826], [8.04, 3.804, 23.108], [2.792, 7.942, 22.83], [2.749, 9.53, 18.907], [5.575, 7.497, 15.927], [2.791, 1.219, 24.22], [8.243, 9.164, 20.836], [1.041, 7.609, 24.642], [6.35, 3.896, 19.098], [1.151, 3.98, 16.903], [3.473, 10.364, 14.789], [5.247, 9.998, 12.807], [3.552, 5.088, 16.982], [8.37, 8.129, 19.208], [7.057, 6.124, 16.191], [4.717, 6.528, 17.66], [4.338, 7.986, 14.35], [6.248, 8.916, 19.205], [0.446, 6.697, 17.321], [1.002, 2.972, 18.929], [4.704, 5.466, 15.247], [9.885, 1.593, 18.878], [4.736, 3.59, 16.987], [2.977, 10.243, 16.657], [0.933, 0.783, 15.734], [3.369, 5.83, 13.482], [10.285, 10.091, 14.973], [7.084, 0.351, 16.131], [0.216, 5.35, 16.034], [8.64, 0.614, 15.018], [2.874, 1.713, 18.921]]}, "notes_on_the_results": {"known_limit": "Where our DFT code holds a lanthanide's 4f shell in the core, it uses pslibrary's PAW files with an added f projector. That projector was set by agreement with VASP, so a repeat in VASP isn't wholly independent. "}, "run_times": ["melt and quench of 2 cells with the learned potential PET-MAD, 64 runs (167 atoms): 2,079 to 9,464 s each on 4 vCPUs (AMD EPYC, Intel Xeon).", "r²SCAN relaxation in our DFT code, 127 runs (167 atoms): 166 to 764 s each on 16 vCPUs (AMD EPYC, Intel Xeon).", "HSE06 single point in our DFT code, 4 runs (167 atoms): 463 to 773 s each on 16 vCPUs (AMD EPYC)."]}